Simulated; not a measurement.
{"formula": "Rb2S2O3·H2O", "space_group": "C2/m", "property": "band gap under pressure", "method": {"name": "r²SCAN, from cells of slightly less and more volume with the shape and atoms relaxed, at 0 K", "program": "dft", "known_error": "In our tests of r²SCAN on nine mostly stiff crystals without moments, the gap's dE/d ln V was on average 1.0 eV from the measured one and its dE/dP 7 meV per GPa, though a soft crystal's error per GPa can be many times that."}, "notes": ["The remaining notes are on the crystal's structure and ground state.", "The gap in r²SCAN is typically 20 to 30% too narrow, by our tests."], "caution": "Some of these results are doubtful; see the notes after them.", "structure": {"cell": {"a": 10.313, "b": 5.938, "c": 11.871, "beta": 114.82}, "sites": [["Rb", "4i", 0.1316, 0, 0.4281], ["Rb", "4i", 0.3277, 0, 0.8301], ["H", "4i", -0.0526, 0, 0.0878], ["H", "4i", 0.1136, 0, 0.1342], ["S", "4i", 0.3193, 0, 0.1246], ["S", "4i", 0.4113, 0, 0.3149], ["O", "4i", 0.0358, 0, 0.1617], ["O", "4i", 0.4324, 0, 0.6432], ["O", "8j", 0.1369, 0.2953, 0.6432]], "relaxed_in": "r²SCAN", "starting_structure": "a calculated one from the Materials Project"}, "values": {"gap_slope_with_pressure_meV_per_GPa": 168, "gap_slope_with_log_volume_eV": -3.1, "least_direct_gap_slope_with_log_volume_eV": -3.26, "hydrostatic_bulk_modulus_GPa": 18.4}, "ground_state": {"method": "r²SCAN", "program": "dft", "energy_above_hull_meV_per_atom": 44, "band_gap_eV": 4.01, "magnetic_order": "none"}, "notes_on_the_results": {"notes": ["With 2% less and more volume (steps of 0.02 in ln V), and the shape and atoms relaxed, the pressure changes by +0.41 and −0.33 GPa, which is a bulk modulus of 18.4 GPa. Each 1% of volume changes a by 0.32%, b by 0.20% and c by 0.31%, and the angles too.", "The r²SCAN gap changes by +63 meV when squeezed and by −61 meV when stretched, so dE/d ln V is −3.10 eV and dE/dP is 168.1 meV per GPa.", "The least direct gap changes by +67 meV when squeezed and by −63 meV when stretched, so its dE/d ln V is −3.26 eV and its dE/dP is 176.8 meV per GPa.", "A small strain leads to a lower energy, so the structure may be unstable, and these results are for it with its symmetry kept.", "The remaining notes are on the crystal's structure and ground state.", "The crystal's relaxation moved far from the starting structure."]}, "run_times": {"this_property": ["r²SCAN relaxation in a fixed cell, 9 runs (20 atoms, 120 k-points): from 11 s (2 steps) to 52 s (7 steps) on 16 vCPUs (AMD EPYC), summing to 3.4 min.", "r²SCAN single point with band energies, 3 runs (20 atoms, 32 k-points): from 7 s (bands at 38 k-points) to 12 s (bands at 40 k-points) on 16 vCPUs (AMD EPYC), summing to 29 s.", "Together these used 62 vCPU-minutes."]}}